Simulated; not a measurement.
{"material": "TiAl(101) on BeAl₂O₄(101) (olivine structure)", "family": "metal films on oxides and halides", "design": {"metal": "TiAl(101)", "substrate": "BeAl2O4(101)"}, "interface": "TiAl(101) on BeAl₂O₄(101) (olivine structure)", "metal_structure": "L1₀", "model": "A clean film on a clean face, at 0 K. It is strained to a common cell with at least six of its atoms to a layer, and never to a smaller one or a multiple of that, even where the two lattices match, so it usually meets the face at many different sites. The work of adhesion is the work to part them, or twice the metal's surface energy if that is less. The contact angle follows from it by the Young–Dupré equation.", "method": "r²SCAN+rVV10 with PAW at 450 eV, in the DFT code. The learned potential PET-MAD searched for the face's reconstruction and the film's placing, and DFT relaxed the lowest that it found, with the ceramic's lower half held and the film's outer layers rigid. There is no dipole correction. Each material's crystal and surface energy, and an insulator's band edges, were calculated once beforehand, and aren't among this design's timed runs.", "check_against_measurements": {"summary": "The work of adhesion was compared with published wetting, mostly read at second hand (Harding 1970, Ogino 1973, Li 1992, Gladkikh 2015, and others). Nearly all is of liquid drops, whose works were divided by 0.78, the median ratio of the liquids' measured tensions to the calculated surface energies. On 46 pairs, changes were 0.73 J/m² off, against 0.84 for predicting none, but changes of substrate alone were no better than predicting none, and Fe, Co and Ni on silica came out about 1 J/m² too low. So the least change is supported only for a change of metal. A single contact angle, fitted to all pairs, does better, at 0.60. Pairs that reacted in the laboratory were left out, though some are allowed here, such as Ti on MgO. The angle was not scored, and the height and the barrier are unchecked. Three pairs that were found later, on Y₂O₃ and BaTiO₃, were missed by 0.4 to 0.6 J/m², and leave those figures nearly as they are. Only 16 of the listed crystals were compared, so the rest are unchecked, as are films of Sb, Bi and compounds.", "properties": {"work of adhesion": {"bar": "missed, with an error in a change of 0.73 J/m² where at most 0.45 was allowed, and 73% of signs right where 80% were needed", "least_change_taken_as_resolved": "0.8 J/m²"}}, "failed": {"a work of adhesion's change between two substrates": "an error in a change of 0.68 J/m², against a bar of 0.45 and 0.60 for predicting no change"}}, "warnings": ["The film is perfectly ordered, and none of its elements is let gather at a face. Its contact angle is only formal."], "work_of_adhesion_J_per_m2": 2.03, "work_to_part_J_per_m2": 2.03, "work_to_part_before_sides_relax_J_per_m2": 3.13, "work_to_part_by_PET_MAD_J_per_m2": 1.67, "contact_angle_degrees": 90, "metal_surface_energy_J_per_m2": 2.05, "ceramic_surface_energy_mean_of_both_faces_J_per_m2": 2.5, "first_layer_above_highest_ceramic_atom_angstrom": 1.77, "first_layer_to_nearest_ceramic_atom": {"Al–Be": {"least_angstrom": 2.37, "mean_angstrom": 3.05}, "Al–O": {"least_angstrom": 3.12, "mean_angstrom": 3.2}, "Al–Al": {"least_angstrom": 2.76, "mean_angstrom": 3.37}, "Ti–Be": {"least_angstrom": 2.4, "mean_angstrom": 2.8}, "Ti–O": {"least_angstrom": 1.96, "mean_angstrom": 2.15}, "Ti–Al": {"least_angstrom": 3.11, "mean_angstrom": 3.14}}, "in_the_top_angstrom_of_a_cell_of_the_bare_face": "2 Be and 4 O", "area_angstrom2": 56.7, "film_principal_strains": [0.0514, -0.0264], "angle_as_laid_between_film_shortest_in_plane_bond_and_face_shortest_repeat_degrees": 0.0, "k_mesh": [5, 3, 1], "electron_barrier_with_HSE06_edges_eV": 3.64, "ceramic_HSE06_gap_on_its_mesh_eV": 8.39, "barrier_range_over_the_middle_atoms_eV": 0.47, "barrier_definition": "The bulk's HSE06 conduction edge, lined up on the electrostatic potential at the slab's middle atoms, less the slab's r²SCAN+rVV10 Fermi level. The range is the span of those atoms' line-ups. That span is between single sites of a thin, relaxed slab, and isn't the mean's error. In 173 test designs the innermost atoms alone moved the mean by at most about 0.25 eV.", "bulk_HSE06_and_r2SCAN_edges_seconds_on_16_CPUs": 66, "crystals": ["BeAl₂O₄ is indexed in Pnma, with a = 9.386 Å, b = 5.464 Å, c = 4.415 Å, as DFT relaxed it. It started from the Crystallography Open Database's entry 9005861, which PET-MAD relaxed first.", "TiAl is indexed in P4/mmm, with a = 2.806 Å, c = 4.057 Å, as DFT relaxed it. It started from the Materials Project's entry mp-1953, which PET-MAD relaxed first."], "structure_relaxed_by_PET_MAD": {"cell_angstrom": [[0.0, 5.464, 0.0], [-10.372, 0.0, 0.0], [0.0, 0.0, 31.481]], "elements": ["Be", "O", "O", "Be", "O", "O", "Al", "Al", "O", "O", "O", "O", "Al", "Al", "Al", "Al", "O", "O", "O", "O", "Al", "Al", "O", "O", "Be", "O", "O", "Be", "Be", "O", "O", "Be", "O", "O", "Al", "Al", "O", "O", "O", "O", "Al", "Al", "Al", "Al", "O", "O", "O", "O", "Al", "Al", "O", "O", "Be", "O", "O", "Be", "Be", "O", "O", "Be", "O", "O", "Al", "Al", "O", "O", "O", "O", "Al", "Al", "Al", "Al", "O", "O", "O", "O", "Al", "Al", "O", "O", "Be", "O", "O", "Be", "Ti", "Ti", "Ti", "Ti", "Al", "Al", "Al", "Al", "Ti", "Ti", "Ti", "Ti", "Al", "Al", "Al", "Al", "Ti", "Ti", "Ti", "Ti", "Al", "Al", "Al", "Al", "Ti", "Ti", "Ti", "Ti", "Al", "Al", "Al", "Al"], "positions_angstrom": [[-4.685, 1.367, 5.5], [-4.823, 5.427, 5.797], [-4.823, 2.772, 5.797], [-7.535, 1.367, 6.229], [-9.052, 1.366, 6.188], [-9.594, 4.098, 6.244], [-0.918, 4.098, 6.787], [-5.936, 4.099, 6.508], [-2.63, 4.099, 6.742], [-2.621, 1.367, 6.972], [-7.116, 0.022, 6.949], [-7.116, 2.711, 6.95], [-9.011, 5.452, 7.374], [-9.011, 2.744, 7.374], [-3.685, 5.45, 7.411], [-3.685, 2.748, 7.412], [-0.466, 5.404, 7.964], [-0.466, 2.792, 7.964], [-4.872, 4.099, 7.986], [-4.85, 1.367, 8.235], [-1.513, 1.366, 8.574], [-6.643, 1.367, 8.639], [-8.539, 1.366, 8.664], [-8.842, 4.098, 8.751], [-0.083, 4.098, 8.95], [-2.877, 0.082, 9.176], [-2.877, 2.651, 9.176], [-5.576, 4.098, 9.389], [-3.826, 1.367, 9.554], [-6.537, 5.368, 9.787], [-6.537, 2.829, 9.787], [-9.226, 1.366, 10.092], [-0.539, 1.366, 10.186], [-0.815, 4.098, 10.292], [-2.761, 4.098, 10.375], [-7.964, 4.098, 10.407], [-4.586, 4.098, 10.731], [-4.471, 1.366, 10.99], [-8.955, 0.085, 11.11], [-8.955, 2.647, 11.11], [-0.453, 0.0, 11.482], [-0.453, 2.732, 11.482], [-5.639, 0.0, 11.482], [-5.639, 2.732, 11.482], [-2.319, 5.377, 11.902], [-2.319, 2.82, 11.903], [-6.8, 4.098, 11.957], [-6.686, 1.366, 12.26], [-3.309, 1.366, 12.558], [-8.531, 1.366, 12.556], [-0.097, 1.366, 12.716], [-0.374, 4.098, 12.821], [-2.047, 4.099, 12.892], [-4.715, 0.088, 13.181], [-4.715, 2.643, 13.182], [-7.489, 4.098, 13.344], [-5.639, 1.365, 13.574], [-8.432, 5.362, 13.747], [-8.432, 2.832, 13.747], [-0.769, 1.366, 14.12], [-2.424, 1.366, 14.266], [-2.707, 4.098, 14.353], [-4.639, 4.097, 14.377], [-9.822, 4.098, 14.43], [-6.453, 4.097, 14.654], [-6.315, 1.364, 14.975], [-0.47, 0.07, 15.158], [-0.472, 2.665, 15.154], [-2.336, 0.006, 15.575], [-2.337, 2.728, 15.575], [-7.554, 0.052, 15.381], [-7.554, 2.677, 15.379], [-4.194, 5.389, 15.985], [-4.194, 2.809, 15.987], [-8.593, 4.096, 15.983], [-8.633, 1.365, 15.973], [-5.31, 1.366, 16.589], [-10.313, 1.37, 16.44], [-1.865, 1.367, 16.848], [-2.202, 4.099, 16.904], [-3.9, 4.101, 16.944], [-6.689, -0.028, 17.07], [-6.687, 2.752, 17.067], [-7.565, 4.093, 17.225], [-6.746, 5.467, 19.033], [-12.085, 5.447, 18.731], [-6.745, 8.174, 19.031], [-12.077, 8.175, 18.732], [-4.198, 6.819, 19.209], [-9.432, 6.818, 19.086], [-4.218, 4.086, 19.337], [-9.336, 4.086, 19.063], [-3.127, 5.453, 21.383], [-8.374, 5.456, 21.396], [-3.127, 8.18, 21.382], [-8.375, 8.178, 21.395], [-5.764, 6.819, 21.374], [-10.984, 6.817, 21.239], [-5.797, 4.087, 21.392], [-10.97, 4.086, 21.214], [-4.81, 5.453, 23.673], [-9.996, 5.453, 23.673], [-4.81, 8.185, 23.673], [-9.996, 8.185, 23.673], [-7.403, 6.819, 23.673], [-12.59, 6.819, 23.673], [-7.403, 4.087, 23.673], [-12.59, 4.087, 23.673], [-6.488, 5.453, 25.981], [-11.675, 5.453, 25.981], [-6.488, 8.185, 25.981], [-11.675, 8.185, 25.981], [-3.895, 6.819, 25.981], [-9.082, 6.819, 25.981], [-3.895, 4.087, 25.981], [-9.082, 4.087, 25.981]]}, "structure_relaxed_by_DFT": {"cell_angstrom": [[0.0, 5.464, 0.0], [-10.372, 0.0, 0.0], [0.0, 0.0, 31.481]], "elements": ["Be", "O", "O", "Be", "O", "O", "Al", "Al", "O", "O", "O", "O", "Al", "Al", "Al", "Al", "O", "O", "O", "O", "Al", "Al", "O", "O", "Be", "O", "O", "Be", "Be", "O", "O", "Be", "O", "O", "Al", "Al", "O", "O", "O", "O", "Al", "Al", "Al", "Al", "O", "O", "O", "O", "Al", "Al", "O", "O", "Be", "O", "O", "Be", "Be", "O", "O", "Be", "O", "O", "Al", "Al", "O", "O", "O", "O", "Al", "Al", "Al", "Al", "O", "O", "O", "O", "Al", "Al", "O", "O", "Be", "O", "O", "Be", "Ti", "Ti", "Ti", "Ti", "Al", "Al", "Al", "Al", "Ti", "Ti", "Ti", "Ti", "Al", "Al", "Al", "Al", "Ti", "Ti", "Ti", "Ti", "Al", "Al", "Al", "Al", "Ti", "Ti", "Ti", "Ti", "Al", "Al", "Al", "Al"], "positions_angstrom": [[-4.685, 1.367, 5.5], [-4.823, 5.427, 5.797], [-4.823, 2.772, 5.797], [-7.535, 1.367, 6.229], [-9.052, 1.366, 6.188], [-9.594, 4.098, 6.244], [-0.918, 4.098, 6.787], [-5.936, 4.099, 6.508], [-2.63, 4.099, 6.742], [-2.621, 1.367, 6.972], [-7.116, 0.022, 6.949], [-7.116, 2.711, 6.95], [-9.011, 5.452, 7.374], [-9.011, 2.744, 7.374], [-3.685, 5.45, 7.411], [-3.685, 2.748, 7.412], [-0.466, 5.404, 7.964], [-0.466, 2.792, 7.964], [-4.872, 4.099, 7.986], [-4.85, 1.367, 8.235], [-1.513, 1.366, 8.574], [-6.643, 1.367, 8.639], [-8.539, 1.366, 8.664], [-8.842, 4.098, 8.751], [-0.083, 4.098, 8.95], [-2.877, 0.082, 9.176], [-2.877, 2.651, 9.176], [-5.576, 4.098, 9.389], [-3.826, 1.367, 9.554], [-6.537, 5.368, 9.787], [-6.537, 2.829, 9.787], [-9.226, 1.366, 10.092], [-0.539, 1.366, 10.186], [-0.815, 4.098, 10.292], [-2.761, 4.098, 10.375], [-7.964, 4.098, 10.407], [-4.586, 4.098, 10.731], [-4.471, 1.366, 10.99], [-8.955, 0.085, 11.11], [-8.955, 2.647, 11.11], [-0.453, 0.0, 11.482], [-0.453, 2.732, 11.482], [-5.639, 0.0, 11.482], [-5.639, 2.732, 11.482], [-2.319, 5.378, 11.885], [-2.319, 2.817, 11.885], [-6.803, 4.098, 11.943], [-6.687, 1.366, 12.242], [-3.309, 1.366, 12.565], [-8.529, 1.366, 12.564], [-0.102, 1.366, 12.708], [-0.377, 4.098, 12.807], [-2.051, 4.098, 12.885], [-4.713, 0.086, 13.167], [-4.713, 2.645, 13.167], [-7.492, 4.097, 13.334], [-5.635, 1.365, 13.567], [-8.436, 5.362, 13.726], [-8.436, 2.833, 13.726], [-0.77, 1.366, 14.12], [-2.426, 1.365, 14.254], [-2.706, 4.097, 14.336], [-4.639, 4.098, 14.385], [-9.828, 4.097, 14.43], [-6.456, 4.097, 14.632], [-6.323, 1.365, 14.951], [-0.478, 0.066, 15.139], [-0.478, 2.665, 15.139], [-2.34, 0.002, 15.571], [-2.34, 2.728, 15.571], [-7.558, 0.05, 15.368], [-7.558, 2.68, 15.367], [-4.201, 5.389, 15.951], [-4.201, 2.805, 15.951], [-8.604, 4.097, 15.948], [-8.642, 1.365, 15.936], [-5.332, 1.365, 16.57], [-10.307, 1.365, 16.426], [-1.85, 1.365, 16.844], [-2.207, 4.097, 16.897], [-3.924, 4.097, 16.927], [-6.697, -0.025, 17.037], [-6.697, 2.753, 17.037], [-7.593, 4.096, 17.224], [-6.71, 5.457, 18.995], [-12.025, 5.454, 18.722], [-6.71, 8.196, 18.994], [-12.023, 8.191, 18.722], [-4.212, 6.824, 19.16], [-9.448, 6.823, 19.05], [-4.225, 4.093, 19.282], [-9.34, 4.092, 19.032], [-3.158, 5.462, 21.353], [-8.394, 5.46, 21.346], [-3.158, 8.187, 21.352], [-8.395, 8.185, 21.345], [-5.782, 6.824, 21.345], [-11.006, 6.823, 21.218], [-5.81, 4.092, 21.36], [-10.986, 4.091, 21.195], [-4.844, 5.457, 23.618], [-10.03, 5.457, 23.618], [-4.844, 8.189, 23.618], [-10.03, 8.189, 23.618], [-7.437, 6.823, 23.618], [-12.624, 6.823, 23.618], [-7.437, 4.091, 23.618], [-12.624, 4.091, 23.618], [-6.522, 5.457, 25.926], [-11.709, 5.457, 25.926], [-6.522, 8.189, 25.926], [-11.709, 8.189, 25.926], [-3.929, 6.823, 25.926], [-9.116, 6.823, 25.926], [-3.929, 4.091, 25.926], [-9.116, 4.091, 25.926]]}, "run_times": ["search of a film's placings with PET-MAD (116 atoms): 147 s on 16 vCPUs (AMD EPYC).", "r²SCAN+rVV10 relaxation of a slab, 5 runs (32 to 116 atoms): 37 to 1,301 s each on 16 vCPUs (AMD EPYC, Intel Xeon).", "r²SCAN+rVV10 levels of a slab (116 atoms): 54 s on 16 vCPUs (AMD EPYC)."]}